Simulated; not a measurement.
{"formula": "CsCd2F6", "space_group": "P-31m", "property": "Bader charges", "method": {"name": "r²SCAN, with Bader's analysis of the density", "program": "our DFT code", "known_error": "In our tests on over 100 crystals, our DFT code's and VASP's mean charges of an element differed by 0.01 e in the median, and by about 0.3 e at most, in perchlorates, where our DFT code's match a calculation with all the electrons."}, "notes": ["A Bader charge is not an oxidation state: in a salt it's usually smaller, and in an alloy it also counts how the atoms share the space.", "Our own script averages the atoms' charges, and gives any maximum of the density on a bond between two like atoms of a non-metal or metalloid to those atoms.", "Electrons between the atoms, as in an electride, count as an atom's unless the density has a maximum there.", "The remaining notes are on the crystal's structure and ground state.", "r²SCAN can give a metal moments that are too large, or that the real one lacks, and can choose the wrong order."], "caution": "The crystal's structure or ground state is in some doubt; see the notes after the results.", "structure": {"cell": {"a": 5.907, "c": 6.308}, "sites": [["Cs", "1a", 0, 0, 0], ["Cd", "2d", "1/3", "2/3", 0.5], ["F", "6k", 0.3908, 0, 0.3108]], "relaxed_in": "r²SCAN", "starting_structure": "a calculated one from the Alexandria database"}, "values": {"mean_charges_e": {"Cs": 0.95, "Cd": 1.58, "F": -0.68}, "mean_basin_volumes_Å3": {"Cs": 38.4, "Cd": 14.0, "F": 17.4}}, "ground_state": {"method": "r²SCAN", "program": "our DFT code", "energy_above_hull_meV_per_atom": 93, "magnetic_order": "ferromagnetic", "kind_of_order_is_decided_in_this_method": false}, "notes_on_the_results": {"notes": ["The basins leave out 10% of the cell, where the density is under 0.001 electrons per bohr³.", "The remaining notes are on the crystal's structure and ground state.", "The magnetic order is undecided, since a rougher run with opposed spins, which are slight within the atomic spheres, ended near or below parallel spins and wasn't followed up.", "The crystal's carriers and moments are those of holes in its anions' p bands. A functional without exact exchange spreads such holes too far, and so can a hybrid on the same symmetric structure. A real crystal would probably trap them, on single anions or in bonds between two, and not be a magnetic metal."]}, "run_times": {"this_property": ["Our DFT code, r²SCAN single point with Bader charges (9 atoms, 648 k-points, spin-polarised): 35 s on 16 vCPUs (Intel Xeon)."]}}